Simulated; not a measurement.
{"formula": "CsBa2Nb3O10", "space_group": "P4/mmm", "property": "Raman spectrum", "method": {"name": "harmonic modes at Γ, from force constants, Born charges and Raman tensors by perturbation theory in r²SCAN, with Placzek's formula for a powder's areas at 532 nm and 300 K, off resonance", "program": "The DFT code, with our own scripts for the modes, their symmetries and their areas", "known_error": "In our tests on 40 insulators, half of 110 measured Raman lines were met within 1.4%, and nine in ten within 7%; the line of largest area was the one that is measured strongest in 8 of 10 crystals (whose spectra we took from memory), and no efficiency was set against a measured one."}, "notes": ["Strongest means of largest area. Widths aren't calculated, and a narrow line may stand taller.", "Only a few kinds of bond are examined in naming a mode's motion, so it may also stretch others.", "The remaining notes are on the crystal's structure and ground state.", "The gap in r²SCAN is typically 20 to 30% too narrow, by our tests."], "caution": "Some of these results are doubtful; see the notes after them.", "structure": {"cell": {"a": 3.977, "c": 15.78}, "sites": [["Cs", "1a", 0, 0, 0], ["Ba", "2g", 0, 0, 0.3566], ["Nb", "1d", 0.5, 0.5, 0.5], ["Nb", "2h", 0.5, 0.5, 0.2101], ["O", "2e", 0, 0.5, 0.5], ["O", "2h", 0.5, 0.5, 0.0991], ["O", "2h", 0.5, 0.5, 0.3755], ["O", "4i", 0, 0.5, 0.2349]], "relaxed_in": "r²SCAN", "starting_structure": "a measured one from the Crystallography Open Database"}, "values": {"lines_allowed_by_symmetry": 12, "strongest_line_cm-1": 183, "strongest_line_percent_of_area": 33, "strongest_line_efficiency_1e-9_per_cm_per_sr": 620, "total_efficiency_1e-9_per_cm_per_sr": 1900, "lines": [{"frequency_cm-1": 59, "symmetry": "Eg", "area_percent_of_strongest": 4, "kinetic_energy_and_motion": "Nb 48%, Ba 36%, O 16%"}, {"frequency_cm-1": 84, "symmetry": "A1g", "area_percent_of_strongest": 9, "kinetic_energy_and_motion": "Nb 48%, Ba 29%, O 23%"}, {"frequency_cm-1": 110, "symmetry": "Eg", "area_percent_of_strongest": 35, "kinetic_energy_and_motion": "Ba 55%, Nb 40%"}, {"frequency_cm-1": 158, "symmetry": "A1g", "area_percent_of_strongest": "<1", "kinetic_energy_and_motion": "Ba 69%, Nb 25%"}, {"frequency_cm-1": 183, "symmetry": "Eg", "area_percent_of_strongest": 100, "kinetic_energy_and_motion": "O 87%; stretches Nb–O"}, {"frequency_cm-1": 237, "symmetry": "Eg", "area_percent_of_strongest": 43, "kinetic_energy_and_motion": "O 93%"}, {"frequency_cm-1": 297, "symmetry": "B1g", "area_percent_of_strongest": 18, "kinetic_energy_and_motion": "O 100%"}, {"frequency_cm-1": 319, "symmetry": "Eg", "area_percent_of_strongest": 8, "kinetic_energy_and_motion": "O 100%"}, {"frequency_cm-1": 454, "symmetry": "A1g", "area_percent_of_strongest": 8, "kinetic_energy_and_motion": "O 87%"}, {"frequency_cm-1": 483, "symmetry": "Eg", "area_percent_of_strongest": 25, "kinetic_energy_and_motion": "O 100%; stretches Nb–O"}, {"frequency_cm-1": 659, "symmetry": "A1g", "area_percent_of_strongest": 21, "kinetic_energy_and_motion": "O 99%; stretches Nb–O"}, {"frequency_cm-1": 951, "symmetry": "A1g", "area_percent_of_strongest": 33, "kinetic_energy_and_motion": "O 85%, Nb 15%; stretches Nb–O"}], "optical_modes_by_where_symmetry_allows_them": {"Raman": "5A1g + B1g + 6Eg", "infrared": "7A2u + 9Eu", "neither Raman nor infrared": "2B2u"}, "mean_electronic_permittivity": 4.4}, "ground_state": {"method": "r²SCAN", "program": "dft", "energy_above_hull_meV_per_atom": 0, "magnetic_order": "none"}, "notes_on_the_results": {"notes": ["For the three strongest lines, the sites with at least 15% of the kinetic energy are: O4 (80%) in the Eg line at 183 cm⁻¹; O2 (84%) in the Eg line at 237 cm⁻¹; Ba (55%) and Nb2 (40%) in the Eg line at 110 cm⁻¹. An element's sites are numbered in the structure's order.", "With a least direct gap of only 2.30 eV in r²SCAN, the Raman strengths are rough, and in our test a gap of 1.2 eV gave ZnO the wrong strongest line. They grow fast as a gap narrows, so any error in the gap shows in them, and a laser of 2.33 eV that is near the real gap, or above it, gives other strengths, by resonance.", "Its harmonic spectrum, by frozen waves, has a mode of 59i cm⁻¹ at A, so the crystal may distort at 0 K, and all of this is for the undistorted structure."]}, "run_times": {"this_property": ["r²SCAN DFPT Γ-point phonons, permittivity and Born charges with their ground state (16 atoms, 64 k-points, further k-points of its own for the field's response): 53 s on 16 vCPUs (AMD EPYC).", "r²SCAN DFPT Raman tensors and χ⁽²⁾ with their ground state (16 atoms, 72 k-points, 128-point k-mesh for the density and further k-points of its own for the field's response): 7.4 min on 16 vCPUs (Intel Xeon).", "Together these used 2.2 vCPU-hours."]}}